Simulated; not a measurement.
{"formula": "ZnS", "space_group": "F-43m", "property": "relaxed structure and ground state", "method": {"name": "vdW-DF2", "program": "VASP 6.6.1", "in_general": "The crystal is relaxed with density functional theory in VASP, a plane-wave PAW code, using vdW-DF2, a nonlocal van der Waals functional, with spin. DFT starts from a learned potential's guess (PET-MAD or PET-OMat) where that lies near the starting structure, and from the starting structure too where the guess goes far. A few collinear magnetic orders are tried wherever a moment survives, and the relaxation keeps the starting symmetry unless such an order lowers it. All this is at 0 K, for perfectly ordered crystals, without zero-point energy, spin–orbit coupling or a Hubbard U. VASP gives the energies, forces and stresses, and our own optimiser moves the atoms and the cell, with the stress corrected for the finite cutoff."}, "values": {"volume_Å3_per_atom": 21.66, "density_g_per_cm3": 3.74, "formation_energy_eV_per_atom": -0.919, "band_gap_eV": 1.53, "least_direct_gap_eV": 1.53, "magnetic_order": "none"}, "structure": {"cell": {"a": 5.575}, "sites": [["Zn", "4a", 0, 0, 0], ["S", "4c", 0.25, 0.25, 0.25]], "relaxed_in": "vdW-DF2", "starting_structure": "a measured one from the Crystallography Open Database", "before_relaxation": {"space_group": "F-43m", "cell": {"a": 5.409}, "sites": [["Zn", "4a", 0, 0, 0], ["S", "4c", 0.25, 0.25, 0.25]]}}, "measured": ["Measured at an unlisted temperature: a = 5.409 Å (Skinner, American Mineralogist 46, 1399, 1961; COD 9000107). The relaxed volume is 9.5% larger."], "notes_on_the_results": {"notes": ["Relaxed ZnS: space group F-43m, 2 atoms in the primitive cell, 21.66 Å³ per atom, 3.74 g/cm³", "Neighbours: Zn has 4 S at 2.41 Å [ZnS₄ tetrahedron]. S has 4 Zn at 2.41 Å. The shortest Zn–Zn distance is 3.94 Å.", "Formation energy: −0.919 eV per atom, from hcp Zn (space group P6_3/mmc) and orthorhombic S₈ (space group Fddd).", "Magnetism: no moments survive from a start with parallel spins.", "Band gap (vdW-DF2): 1.53 eV, direct, at Γ."]}, "run_times": {"this_calculation": ["VASP, vdW-DF2 single point, 2 runs (2 atoms): 8 s (5×5×5 k-mesh, spin-polarised, light settings) and 9 s (432 k-points) on 16 vCPUs (AMD EPYC).", "The learned potential PET-OMat, finite-difference Hessian to precondition DFT's relaxation (2 atoms): 8 s on 4 vCPUs (Intel Xeon).", "VASP, vdW-DF2 relaxation (2 atoms, 5×5×5 k-mesh, 3 steps): 12 s on 16 vCPUs (AMD EPYC).", "VASP, vdW-DF2 single point with band energies (2 atoms, 6×6×6 k-mesh, bands at 70 k-points): 17 s on 16 vCPUs (AMD EPYC).", "Together these used 13 vCPU-minutes."]}}